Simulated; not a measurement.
{"formula": "PbErInCl6", "space_group": "P-31c", "property": "relaxed structure and formation energy", "method": {"name": "r²SCAN+rVV10", "program": "Our DFT code, and our DFT code for spin–orbit coupling"}, "notes": ["A learned potential took the relaxation's first steps, and DFT finished it. No distortion of lower symmetry was looked for, except any that an order of spins or orbitals brings, so the crystal may be unstable against one.", "The values with spin–orbit coupling rest on a further run, with no atom moved. All the others leave it out. In our tests on four compounds of Pb, formation energies lay 0.12 eV per atom below measured enthalpies on average without the coupling, and 0.03 below with it.", "The hull is built from a list of measured and predicted phases of these elements, in the same method. Most of those were relaxed by a learned potential and then loosely by DFT, which in a few left the potential's cell as it was.", "Through its 6 Cl, Pb shares edges with 3 Er, and corners with 6 In. Through its 6 Cl, Er shares edges with 3 Pb, and corners with 6 In. Through its 6 Cl, In shares corners with 6 Pb and 6 Er.", "Our list of phases has no other structure of this formula, so none was compared.", "Er is calculated as trivalent, with its 4f electrons held in the core, so their moment and levels are left out. Its PAW file is pslibrary's, regenerated with an added f projector that was set by agreement with VASP.", "The gap in r²SCAN+rVV10 is usually too narrow, but the 4f levels that are left out, above all Pr's and Tb's, can really lie inside a wide gap, and make the real one narrower still.", "With spin–orbit coupling a gap in r²SCAN+rVV10 is usually too narrow, so it needn't be nearer the real one than the gap without."], "structure": {"cell": {"a": 7.247, "c": 12.549}, "sites": [["Pb", "2c", "1/3", "2/3", 0.25], ["Er", "2d", "2/3", "1/3", 0.25], ["In", "2b", 0, 0, 0], ["Cl", "12i", 0.0285, 0.3831, 0.6301]], "relaxed_in": "r²SCAN+rVV10", "before_relaxation": {"source": "a calculated one from the Alexandria database", "space_group": "P-31c", "cell": {"a": 7.304, "c": 13.432}, "sites": [["Pb", "2c", "1/3", "2/3", 0.25], ["Er", "2d", "2/3", "1/3", 0.25], ["In", "2b", 0, 0, 0], ["Cl", "12i", 0.0291, 0.3807, 0.6373]]}}, "values": {"formation_energy_eV_per_atom": -1.87, "energy_above_hull_meV_per_atom": 51, "band_gap_eV": 3.73, "gap_is_direct": true, "least_direct_gap_eV": 3.73, "density_g_per_cm3": 4.08, "volume_Å3_per_atom": 31.71, "magnetic_order_without_4f_moments": "none", "formation_energy_with_spin_orbit_eV_per_atom": -1.833, "band_gap_with_spin_orbit_eV": 3.04, "least_direct_gap_with_spin_orbit_eV": 3.09, "dimensions_of_bonding": 3, "is_polar": false, "nearest_neighbours_Å": {"Er–Cl": 2.61, "Pb–Cl": 2.89, "In–Cl": 3.14}, "neighbours": {"Pb": "6 Cl at 2.89 Å [PbCl₆ octahedron, angles 76 to 95°]", "Er": "6 Cl at 2.61 Å [ErCl₆ octahedron, angles 86 to 94°]", "In": "6 Cl at 3.14 Å [InCl₆ octahedron, angles 85 to 95°]", "Cl": "1 Er at 2.61 Å, 1 Pb at 2.89 Å and 1 In at 3.14 Å"}, "lowest_mixture_of_other_formulas": [{"formula": "Er2InCl7", "space_group": "Pnma", "share_of_atoms": 0.37, "formation_energy_eV_per_atom": -2.371, "structure_is_by_analogy": true}, {"formula": "PbCl2", "space_group": "Pnma", "share_of_atoms": 0.333, "formation_energy_eV_per_atom": -1.464, "structure_is_from": "the Materials Project"}, {"formula": "ErIn2Cl5", "space_group": "Pnma", "share_of_atoms": 0.296, "formation_energy_eV_per_atom": -1.871, "structure_is_by_analogy": true}], "energy_above_that_mixture_meV_per_atom": 51}, "notes_on_the_results": {"notes": ["The formation energy is relative to fcc Pb, hcp Er (with weak ferromagnetic 5d moments in r²SCAN+rVV10; another order or stacking of that metal may lie slightly lower), fcc In and Cl₂ molecules.", "Formation energies here have false steps from one lanthanide to the next. The energy above the hull mostly cancels these steps. These calculations overstate the lanthanides' contraction. In our r²SCAN tests against measured cells, insulators' volumes were typically 2% too large with Pr or Nd and 1 to 2% too small with Dy to Tm, against 0.5% too large with Y, La or Lu.", "No moments survive from a start with parallel spins.", "The band gap is direct, at Γ.", "The earlier builds can't add it with PAW files that hold 4f electrons in the core. The two runs' gaps are 3.04 eV with the coupling and 3.73 eV without it, and the gap that is given adds that change to the ground state's own."], "on_the_method": {"known_error": "On compounds with a large volume per atom in our tests, it missed measured formation enthalpies by 0.06 eV per atom and volumes by 1.7% on average. Its competing phases and elements may have used any of our builds. Put on one zero, their energies agreed within 0.13 meV per atom in nine of ten, but about one magnetic run in fifty ended in another state."}}, "run_times": {"relaxation_and_ground_state": ["The learned potential PET-OMat, first guess at the structure, which DFT may not use (18 atoms): 12 s on 4 vCPUs (AMD EPYC).", "Our DFT code, r²SCAN+rVV10 single point (18 atoms, 32 k-points, spin-polarised): 7 s on 16 vCPUs (Intel Xeon).", "Our DFT code, r²SCAN+rVV10 relaxation, 3 runs (18 atoms): from 8 s (32 k-points, 2 steps) to 21 s (32 k-points, 7 steps) on 16 vCPUs (Intel Xeon), summing to 41 s.", "Our DFT code, r²SCAN+rVV10 single point with band energies (18 atoms, 32 k-points, bands at 24 k-points): 13 s on 16 vCPUs (Intel Xeon).", "Our DFT code, r²SCAN+rVV10 single point with band energies (18 atoms, 32 k-points, bands at 3 k-points): 25 s on 4 vCPUs (Intel Xeon).", "Our DFT code, r²SCAN+rVV10 single point with band energies (18 atoms, 12 k-points, bands at 6 k-points): 26 s on 4 vCPUs (Intel Xeon).", "Our DFT code, r²SCAN+rVV10+SOC single point with band energies (18 atoms, 12 k-points, bands at 6 k-points, with a search for the band edges over many further k-points): 2.6 min on 4 vCPUs (Intel Xeon).", "Together these used 31 vCPU-minutes."]}}